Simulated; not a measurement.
{"formula": "C28H12F2I2N4S12", "space_group": "P-1", "property": "orbital make-up of the electronic states", "method": {"name": "r²SCAN+rVV10, with Löwdin's projections of the states", "program": "our DFT code", "known_error": "In our tests on 61 crystals, our DFT code and VASP agreed within 0.05 eV on a centre and 1 point on a share nine times in ten, but another choice of orbitals often changes a share by 10 to 60% of itself, and typically moves a centre by 0.1 eV, or by 0.3 for an early metal's d and 0.7 for a metal's p."}, "notes": ["Our DFT code projects the states on free atoms' orbitals, made orthogonal by Löwdin's method, and our own script averages over energy, so counts and shares are approximate.", "A shell's centre is the mean energy of the middle 80% of its filled states, over all its element's atoms, and its marks are the means around their 10% and 90% points. Its count includes its share of the bonds, so a formally empty shell has one too.", "Energies are from the Fermi level, and states are counted down to −12 eV. A shell may have gaps between its marks, so its centre is a mean and needn't be a level. Weight in a distant band can pull a mark far out, and the centre too.", "Densities of states are of both spins, and are converged to about 5%, except beside narrow peaks and in dips. Those at the Fermi level are averaged over about 0.1 eV, so beside a steep edge they take in its tail.", "The rest of the states lies in shells that aren't named, such as most elements' outer s, or in no orbital, as between the atoms.", "These states are calculated without spin–orbit coupling, which would split I 5p.", "The remaining notes are on the crystal's structure and ground state.", "Without a U, r²SCAN+rVV10 can turn an insulating salt or complex with moments into a metal."], "caution": "Some of these results are doubtful; see the notes after them.", "structure": {"cell": {"a": 6.648, "b": 7.556, "c": 17.412, "alpha": 93, "beta": 98.75, "gamma": 103.72}, "sites": [["C", "2i", 0.028, 0.2251, 0.0344], ["C", "2i", 0.034, 0.116, 0.1716], ["C", "2i", 0.0344, 0.7215, 0.0374], ["C", "2i", 0.0355, 0.9889, 0.6184], ["C", "2i", 0.0614, 0.2674, 0.5617], ["C", "2i", 0.0556, 0.6273, 0.1782], ["C", "2i", 0.0676, 0.9028, 0.428], ["C", "2i", 0.1873, 0.5015, 0.3177], ["C", "2i", 0.2353, 0.1538, 0.1608], ["C", "2i", 0.2556, 0.6583, 0.1631], ["C", "2i", 0.2837, 0.952, 0.464], ["C", "2i", 0.3722, 0.8282, 0.5075], ["C", "2i", 0.3979, 0.6332, 0.3175], ["C", "2i", 0.4208, 0.1233, 0.4589], ["H", "2i", 0.0223, 0.9314, 0.7759], ["H", "2i", 0.152, 0.4958, 0.3769], ["H", "2i", 0.1853, 0.3636, 0.2956], ["H", "2i", 0.2785, 0.6942, 0.5157], ["H", "2i", 0.4005, 0.7728, 0.3381], ["H", "2i", 0.4793, 0.4115, 0.6452], ["N", "2i", 0.1338, 0.9082, 0.6574], ["N", "2i", 0.1691, 0.409, 0.5544], ["S", "2i", 0.0343, 0.4317, 0.7359], ["S", "2i", 0.138, 0.3549, 0.8991], ["S", "2i", 0.151, 0.8513, 0.9039], ["S", "2i", 0.2882, 0.2306, 0.0718], ["S", "2i", 0.2954, 0.7256, 0.0712], ["S", "2i", 0.4801, 0.6359, 0.2229], ["I", "2i", 0.4914, 0.135, 0.2421], ["F", "2i", 0.3424, 0.2455, 0.4182]], "relaxed_in": "r²SCAN+rVV10", "starting_structure": "a measured one from the Crystallography Open Database"}, "values": {"filled_shells": {"C 2p": {"electrons_per_atom": 2.5, "centre_eV": -6.24, "lower_mark_eV": -9.8, "upper_mark_eV": -2.6}, "H 1s": {"electrons_per_atom": 0.6, "centre_eV": -6.87, "lower_mark_eV": -9.9, "upper_mark_eV": -4.2}, "N 2p": {"electrons_per_atom": 3.5, "centre_eV": -4.67, "lower_mark_eV": -6.2, "upper_mark_eV": -2.9}, "S 3p": {"electrons_per_atom": 3.7, "centre_eV": -4.98, "lower_mark_eV": -8.7, "upper_mark_eV": -1.7}, "I 5p": {"electrons_per_atom": 4.7, "centre_eV": -3.3, "lower_mark_eV": -6.6, "upper_mark_eV": -2.0}, "F 2p": {"electrons_per_atom": 5.0, "centre_eV": -7.16, "lower_mark_eV": -10.1, "upper_mark_eV": -4.4}}, "states_at_the_fermi_level_per_eV_per_atom": 0.097, "mean_states_per_eV_per_atom_in_ranges_from_the_fermi_level": {"−1.5 to 0 eV": 0.1, "−0.3 to 0 eV": 0.081, "0 to 0.3 eV": 0.1, "0 to 1.5 eV": 0.023}, "shares_at_the_fermi_level_percent": {"C 2p": 44, "S 3p": 43, "N 2p": 9, "I 5p": 1, "F 2p": 1, "the rest": 2}, "states_at_the_fermi_level_per_eV_per_atom_of_its_element": {"C 2p": 0.092, "H 1s": 0.001, "N 2p": 0.13, "S 3p": 0.21, "I 5p": 0.034, "F 2p": 0.021}}, "ground_state": {"method": "r²SCAN+rVV10", "program": "our DFT code", "energy_above_hull_meV_per_atom": 403, "magnetic_order": "ferromagnetic", "kind_of_order_is_decided_in_this_method": false}, "notes_on_the_results": {"notes": ["What a shell has below the lowest energy that is counted, as in the 2s bands of N, O and F, is left out, so its count can be short. That limit may run through a band here, so the marks and centres of F 2p may depend on it.", "Within 1.5 eV of the Fermi level the density of states, per eV and atom and averaged over about 0.1 eV, is highest (0.21) at −1.20 eV. It stays above half of that from −1.43 to −1.07 eV. Unaveraged, it is under 0.002, as in a gap or a very light band, from about +0.32 to +1.47 eV.", "The remaining notes are on the crystal's structure and ground state.", "Its volume ends 5% smaller than in the measured structure from which it began. The calculation leaves out thermal and zero-point expansion.", "The magnetic order is undecided, since no order with opposed spins was tried. DFT often gives a metal weak moments that the real one lacks, so this one's may not be real.", "The ground state's Fermi level lies about 0.3 eV below a gap of about 1.2 eV, with 2 holes between them for every 60 atoms."]}, "run_times": {"this_property": ["Our DFT code, r²SCAN+rVV10 single point with density of states (60 atoms, 90 k-points, 396-point k-mesh for the density of states, spin-polarised): 15 min on 16 vCPUs (Intel Xeon)."]}}